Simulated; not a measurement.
{"formula": "Sc4C", "space_group": "P-3m1", "property": "relaxed structure and formation energy", "method": {"name": "r²SCAN", "program": "dft", "known_error": "On alloys and other crystals with few anions or none in our tests, it missed measured formation enthalpies by 0.05 eV per atom and volumes by 1.5% on average. Its competing phases and elements may have used any of our builds. Put on one zero, their energies agreed within 0.13 meV per atom in nine of ten, but about one magnetic run in fifty ended in another state."}, "notes": ["A learned potential took the relaxation's first steps, and DFT finished it. No distortion of lower symmetry was looked for, except any that an order of spins or orbitals brings, so the crystal may be unstable against one.", "The hull is built from a list of measured and predicted phases of these elements, in the same method. Most of those were relaxed by a learned potential and then loosely by DFT, which in a few left the potential's cell as it was.", "In our tests the cohesive energies of 22 transition metals missed by 0.4 eV per atom on average, and a compound carries its elements' errors in proportion.", "The states at the Fermi level are averaged over about 0.1 eV.", "A label such as Sc1 counts that element's sites, in the structure's order.", "The formation energy is relative to hcp Sc (ferromagnetic in r²SCAN, unlike the real metal; the moments lower that metal by about 40 meV per Sc atom) and graphite.", "Our list of phases has no other structure of this formula, so none was compared.", "r²SCAN can give a metal moments that are too large, or that the real one lacks, and can choose the wrong order."], "caution": "Some of these results are doubtful; see the notes after them.", "values": {"formation_energy_eV_per_atom": -0.261, "energy_above_hull_meV_per_atom": 86, "cohesive_energy_eV_per_atom": 5.01, "band_gap_eV": 0.0, "states_at_fermi_level_per_eV_per_atom": 0.59, "unenhanced_sommerfeld_coefficient_mJ_per_K2_per_mol_of_atoms": 1.4, "density_g_per_cm3": 3.03, "volume_Å3_per_atom": 21.02, "magnetic_order": "ferromagnetic", "kind_of_order_is_decided_in_this_method": false, "net_moment_μB_per_formula_unit": 1.39, "dimensions_of_bonding": 3, "is_polar": false, "nearest_neighbours_Å": {"Sc–C": 2.26, "Sc–Sc": 3.11}, "neighbours": {"Sc1": "3 C at 2.26 Å and 10 Sc (3 at 3.11, 1 at 3.12 and 6 at 3.28 Å)", "Sc2": "10 Sc (1 at 3.12, 3 at 3.18 and 6 at 3.28 Å)", "C": "6 Sc at 2.26 Å [CSc₆ octahedron, angles 87 to 93°]"}, "lowest_mixture_of_other_formulas": [{"formula": "Sc2C", "space_group": "R-3m", "share_of_atoms": 0.6, "formation_energy_eV_per_atom": -0.579, "structure_is_by_analogy": true}, {"formula": "Sc", "share_of_atoms": 0.4}], "energy_above_that_mixture_meV_per_atom": 86}, "structure": {"cell": {"a": 3.283, "c": 11.263}, "sites": [["Sc", "2d", "1/3", "2/3", 0.1095], ["Sc", "2d", "1/3", "2/3", 0.3867], ["C", "1a", 0, 0, 0]], "relaxed_in": "r²SCAN", "before_relaxation": {"source": "a calculated one from the Alexandria database", "space_group": "P-3m1", "cell": {"a": 3.284, "c": 11.336}, "sites": [["Sc", "2d", "1/3", "2/3", 0.1091], ["Sc", "2d", "1/3", "2/3", 0.3876], ["C", "1a", 0, 0, 0]]}}, "notes_on_the_results": {"notes": ["In a separate calculation of its elastic constants at 0 K, a strain lowered the structure's energy, so it came out mechanically unstable. These values are for it undistorted.", "Through its 3 C, Sc1 shares edges with 3 Sc, and corners with 9 Sc (Sc–C–Sc 93 to 180°).", "The magnetic order is undecided, since the lowest states are too close to rank with confidence."]}, "run_times": {"relaxation_and_ground_state": ["The learned potential PET-MAD, first guess at the structure, which DFT may not use (5 atoms): 11 s on 4 vCPUs (AMD EPYC).", "r²SCAN single point, 7 runs: from 7 s (5 atoms, 98 k-points, spin-polarised) to 41 s (10 atoms, 288 k-points, spin-polarised, light settings) on 4 vCPUs (AMD EPYC), summing to 2.3 min.", "r²SCAN single point, 5 runs (spin-polarised): from 11 s (10 atoms, 450 k-points) to 41 s (20 atoms, 144 k-points, light settings) on 16 vCPUs (AMD EPYC), summing to 2.1 min.", "r²SCAN relaxation (5 atoms, 450 k-points, spin-polarised, 4 steps): 11 s on 16 vCPUs (AMD EPYC).", "r²SCAN single point (5 atoms, 576 k-points, spin-polarised, light settings): 78 s on 4 vCPUs (AMD EPYC).", "r²SCAN single point, 3 runs (spin-polarised, light settings): from 25 s (10 atoms, 288 k-points) to 2.1 min (20 atoms, 144 k-points) on 16 vCPUs (AMD EPYC), summing to 3.0 min.", "r²SCAN single point with band energies (5 atoms, 900 k-points, bands at 230 k-points, spin-polarised): 14 s on 16 vCPUs (AMD EPYC).", "Together these used 1.7 vCPU-hours."]}}